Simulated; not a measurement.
{"formula": "Sr(NO3)2", "space_group": "Pa-3", "property": "an insulator's onset of absorption, refractive index and limiting solar efficiency", "method": {"name": "an absorption spectrum, starting from the crystal as relaxed in r²SCAN", "program": "dft", "settings": {"gap": "G0W0", "wavelength": 589, "thickness": 500}, "run_in": "r²SCAN", "by_quantity": ["optical gap: r²SCAN with independent particles and G₀W₀'s gap, where absorption reaches 1 per μm", "band gap: G₀W₀ from r²SCAN", "birefringence: r²SCAN with independent particles and G₀W₀'s gap, at 589 nm; in size", "birefringence: r²SCAN with independent particles and G₀W₀'s gap, at long wavelengths; in size", "electronic permittivity: r²SCAN with independent particles and G₀W₀'s gap", "refractive index: r²SCAN with independent particles and G₀W₀'s gap, at 589 nm", "refractive index: r²SCAN with independent particles and G₀W₀'s gap, at long wavelengths"], "in_general": "Direct transitions are summed as independent particles, usually on r²SCAN's bands, and all are moved by one shift, to the chosen method's least direct gap. Excitons, local fields, phonons and spin–orbit coupling are left out. Abbe numbers are typically a quarter too high, and absorption near the edge is often only half the measured. The DFT code gives the shifted dielectric function and the gap's transitions, from few k-points, since it interpolates by k·p theory. Our own scripts work out the absorption, indices, Kane energy and a film's limiting efficiency under NREL's ASTM G173 spectrum.", "caveats": ["A shift to G₀W₀'s gap, with no excitons to draw the absorption back down, tends to make the index and its dispersion too low, most where the gap is wide."]}, "notes": ["A shift to G₀W₀'s gap, with no excitons to draw the absorption back down, tends to make the index and its dispersion too low, most where the gap is wide. Our tests of the index and the Abbe number were with HSE06's gap."], "values": {"photon_energy_at_which_absorption_reaches_1_per_μm_in_eV": 8.05, "height_of_the_onset_of_absorption_above_the_band_gap_in_eV": 0.0, "Kane_energy_of_the_transition_across_the_least_direct_gap_in_eV": 0.18, "spread_of_the_onset_of_absorption_between_polarisations_in_eV": 0, "absorption_coefficient_at_589_nm_in_per_μm": 0, "limiting_solar_efficiency_of_a_film_500_nm_thick_in_%": 0, "refractive_index_at_589_nm": 1.57, "refractive_index_at_589_nm_if_that_lies_below_the_direct_gap": 1.57, "long-wave_refractive_index_by_independent_particles": 1.56, "electronic_permittivity_by_independent_particles": 2.43, "birefringence_at_589_nm": 0, "birefringence_at_589_nm_if_that_lies_below_the_direct_gap": 0, "long-wave_birefringence_by_independent_particles": 0, "Abbe_number": 72.1, "band_gap_by_G₀W₀_to_which_the_spectrum_is_moved_in_eV": 8.05}, "structure": {"cell": {"a": 7.768}, "sites": [["Sr", "4a", 0, 0, 0], ["N", "8c", 0.3411, 0.3411, 0.3411], ["O", "24d", 0.0275, 0.7298, 0.7805]], "relaxed_in": "r²SCAN", "starting_structure": "a measured one from the Crystallography Open Database"}, "notes_on_the_results": {"notes": ["Optical spectrum by independent particles, in the DFT code with r²SCAN, without excitons, local fields, phonons or spin–orbit coupling. Every transition is moved up by 3.65 eV, which makes the least direct gap the same as in G₀W₀ from r²SCAN, 8.05 eV. That is also its band gap.", "The transition across r²SCAN's least direct gap, at Γ, is weak: its Kane energy 2|p|²/m is 0.18 eV, as a mean over polarisations. Both ends of the gap are degenerate there, and the Kane energy is for one state at one end, summed over those at the other. If their numbers differ, that one state is at the end with fewer. The first one at that point whose mean Kane energy is 1 eV or more lies 0.99 eV higher.", "Averaged over polarisations, absorption reaches 1 per μm (10⁴ cm⁻¹) at 8.05 eV, which is at the band gap of 8.05 eV, and 10 per μm at 8.17 eV. At 589 nm (2.10 eV) there is none.", "Up to 15 eV, the mean ε₂ has peaks of 1.1 at 8.3 eV, 9.5 at 9.1 eV and 1.6 at 13.4 eV.", "With the ions held, the mean permittivity is 2.43 in the static limit, for a long-wave index of 1.56. At 589 nm the refractive index is 1.57. The index rises by 0.0079 from 656 to 486 nm, for an Abbe number of 72.1.", "So wide a gap takes little sunlight: a film 500 nm thick would have a limiting efficiency of 0.0%."]}, "run_times": {"this_calculation": ["G₀W₀@r²SCAN quasiparticle energies with their ground state, 3 runs (36 atoms): from 88 s (1 k-point, 1,177 bands, 100 eV screening cutoff) to 10 min (2×2×2 k-mesh, 1,177 bands, 100 eV screening cutoff) on 4 vCPUs (AMD EPYC), summing to 14 min.", "G₀W₀@r²SCAN quasiparticle energies with their ground state, 2 runs (36 atoms): 2.0 min (1 k-point, 2,368 bands, 165 eV screening cutoff) and 5.7 min (16 k-points, 1,177 bands, 100 eV screening cutoff) on 16 vCPUs (AMD EPYC).", "G₀W₀@r²SCAN quasiparticle energies with their ground state (36 atoms, 1 k-point, 4,575 bands, 260 eV screening cutoff): 4.4 min on 60 vCPUs (AMD EPYC).", "r²SCAN single point with band energies (36 atoms, 3×3×3 k-mesh, bands at 1 k-point): 6 s on 4 vCPUs (AMD EPYC).", "r²SCAN single point with independent-particle optics, 2 runs (36 atoms, 54 k-points): 17 s (1 k-point for the optics, 81 empty bands) and 4.8 min (123 empty bands) on 4 vCPUs (AMD EPYC).", "Together these used 7.7 vCPU-hours."]}}